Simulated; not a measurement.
{"subject": "Segregation of O to the coincidence interface of Rh(111) with N-terminated WC-type TaN(0001)", "series": ["Guests at the coincidence interface of Rh(111) with N-terminated WC-type TaN(0001), in which the guest changes", "O at the interfaces of Rh (fcc), in which the other material or the faces that meet changes"], "method": "Plane-wave PAW r²SCAN, at a cutoff of 540 eV, with no spin–orbit coupling, zero-point energy or entropy. The periodic cell has 187 sites and one guest for every 1.00 nm² of the interface, 10.7 Å from its images. Its size is fixed, and its second interface, whose atoms are held, is 12.8 Å away across the Rh. The learned potential PET-MAD proposed forms at the interface from 213 starts. r²SCAN relaxed 29 of those forms, mostly the likeliest to be lowest. The perfect crystal, in a cell of 108 sites, was searched likewise. The starts had the guest both on sites and in holes, and an atom that it replaces goes to the perfect crystal. One of the forms at the interface came instead from our search for this guest's hops. A guest beside a vacancy wasn't tried, and a large one may lie lower there. Nor was it tried on the sites of the TaN or inside that, where it may lie lower. Relaxations ran to 0.015 eV/Å, looser than the program's default, on 4 k-points with a Gaussian smearing of 0.25 eV. Each energy is a single point on 25 k-points, at a smearing of 0.15 eV, with a search for lower electronic states, extrapolated to no smearing. In those the program solves a few k-points and interpolates to the rest, which isn't its default, and the search's trials take a coarser mesh. The other cells' meshes are about as dense. The other methods are such single points on r²SCAN's lowest structures, scaled to their own volume of Rh: PBEsol (510 eV, lengths × 0.9943) and RPBE (510 eV, lengths × 1.0142). Neighbours are an element's atoms up to 1.25 times as far as its nearest. A segregation energy is a form's energy less that of the guest's lowest form in the perfect crystal, so a negative one means that the interface binds it. Whether the guest would dissolve or precipitate isn't tested.", "known_errors": "In our tests on 6 cases at interfaces, twice the area moved the lowest segregation energy by 0.04 eV on average (8% of the mean size, and at most 0.11 eV), and the change in the work of separation by 0.07 eV on average (8% of the mean size, and at most 0.18 eV). Harder searches on other potentials found a form over 0.05 eV lower, in the bulk or at the interface, in none of 20 random cases, and on the faces in 4 of 20. None of those tests had a compound wire or SiO2. ", "lab_check": "Too few measurements could be compared to pass or fail our segregation energies at interfaces. Against the only one, a loosely measured enthalpy at Al's interface with Al₂O₃, r²SCAN bound the guest too weakly, by 57% of the measured size.", "clean_interface": {"method": "r²SCAN", "surface_cells_of_wire_and_partner": [16, 13], "angle_between_their_shortest_lattice_vectors_deg": 13.9, "wire_strain_percent": 0, "partner_principal_strains_percent": [1.5, 1.5], "wire_thickness_A": 12.8, "partner_thickness_A": 10.0, "wire_atoms_in_a_full_layer": 16, "wire_atoms_added_at_the_interface": 0, "wires_outer_layers": [{"atoms": 16, "spacing_from_the_partners_first_layer_A": 1.81}], "pairs_across_the_interface": {"Rh-N": {"shortest_A": 1.97, "within_2.56_A": {"pairs_per_nm2": 19.0, "mean_A": 2.11}}, "Rh-Ta": {"shortest_A": 2.96, "within_3.74_A": {"pairs_per_nm2": 33.0, "mean_A": 3.38}}}, "work_of_separation_J_m2": 2.57, "work_of_parting_one_layer_within_the_wire_J_m2": 4.37, "found_by": "learned potentials' searches over translations and the number of the wire's atoms, with the lowest forms relaxed in r²SCAN. The orientation and termination were chosen, and the interface was kept sharp."}, "in_the_perfect_crystal": [{"form": "interstitial", "r²SCAN": {"nearest_site_of_the_clean_cell_A": 1.64, "guest_to_neighbours_A": {"Rh": [1.91, 1.91, 1.91, 1.91]}, "guest_Voronoi_volume_A3": 10.2, "largest_move_of_the_host_A": 0.26, "guest_Bader_charge_e": -0.87}}, {"form": "in place of Rh", "r²SCAN": {"site_without_the_guest": {"neighbours": "12 Rh at a mean 2.69 Å", "Voronoi_volume_A3": 13.7}, "guest_off_that_site_A": 1.05, "guest_to_neighbours_A": {"Rh": [1.97, 1.97, 1.97]}, "guest_Voronoi_volume_A3": 12.9, "largest_move_of_the_host_A": 0.07, "guest_Bader_charge_e": -0.8, "above_the_lowest_eV": 0.29}}], "at_the_interface": [{"form": "in place of Rh, 1.9 Å from the plane", "such_places_per_nm2": 3.0, "r²SCAN": {"site_without_the_guest": {"neighbours": "1 N at a mean 2.15 Å and 9 Rh at a mean 2.67 Å", "Voronoi_volume_A3": 13.0}, "guest_off_that_site_A": 0.99, "guest_to_neighbours_A": {"Rh": [1.97, 1.98, 1.98]}, "guest_Voronoi_volume_A3": 12.7, "largest_move_of_the_host_A": 0.19, "guest_Bader_charge_e": -0.81, "segregation_energy_eV": -1.37}}, {"form": "in place of Rh, 1.3 Å from the plane", "such_places_per_nm2": 3.0, "r²SCAN": {"site_without_the_guest": {"neighbours": "2 N at a mean 2.23 Å, 9 Rh at a mean 2.71 Å and 2 Ta at a mean 3.34 Å", "Voronoi_volume_A3": 12.9}, "guest_off_that_site_A": 1.05, "guest_to_neighbours_A": {"Rh": [1.96, 1.97, 1.99], "N": [2.51, 3.12]}, "guest_Voronoi_volume_A3": 12.2, "largest_move_of_the_host_A": 0.26, "guest_Bader_charge_e": -0.8, "segregation_energy_eV": -1.01}}, {"form": "in place of Rh, 1.9 Å from the plane", "such_places_per_nm2": 3.0, "r²SCAN": {"site_without_the_guest": {"neighbours": "2 N at a mean 2.38 Å and 9 Rh at a mean 2.70 Å", "Voronoi_volume_A3": 13.0}, "guest_off_that_site_A": 1.04, "guest_to_neighbours_A": {"Rh": [1.97, 1.98, 1.99]}, "guest_Voronoi_volume_A3": 12.6, "largest_move_of_the_host_A": 0.16, "guest_Bader_charge_e": -0.81, "segregation_energy_eV": -0.93}}, {"form": "in place of Rh, 1.3 Å from the plane", "such_places_per_nm2": 3.0, "r²SCAN": {"site_without_the_guest": {"neighbours": "1 N at a mean 1.98 Å and 9 Rh at a mean 2.68 Å", "Voronoi_volume_A3": 12.9}, "guest_off_that_site_A": 1.03, "guest_to_neighbours_A": {"Rh": [1.93, 1.94, 2.0], "N": [2.49, 2.97]}, "guest_Voronoi_volume_A3": 12.4, "largest_move_of_the_host_A": 0.58, "guest_Bader_charge_e": -0.81, "segregation_energy_eV": -0.56}}, {"form": "in place of Rh, 1.2 Å from the plane", "such_places_per_nm2": 3.0, "r²SCAN": {"site_without_the_guest": {"neighbours": "1 N at a mean 1.98 Å and 9 Rh at a mean 2.68 Å", "Voronoi_volume_A3": 12.9}, "guest_off_that_site_A": 1.21, "guest_to_neighbours_A": {"Rh": [1.96, 1.97, 1.97], "N": [2.63, 2.85, 2.9]}, "guest_Voronoi_volume_A3": 12.3, "largest_move_of_the_host_A": 0.7, "guest_Bader_charge_e": -0.79, "segregation_energy_eV": -0.54}}, {"form": "interstitial, 2.4 Å from the plane", "such_places_per_nm2": 3.0, "r²SCAN": {"nearest_site_of_the_clean_cell_A": 1.63, "guest_to_neighbours_A": {"Rh": [1.91, 1.92, 1.93, 1.93]}, "guest_Voronoi_volume_A3": 10.3, "largest_move_of_the_host_A": 0.33, "guest_Bader_charge_e": -0.88, "segregation_energy_eV": -0.45}}, {"form": "interstitial, 2.4 Å from the plane", "such_places_per_nm2": 3.0, "r²SCAN": {"nearest_site_of_the_clean_cell_A": 1.45, "guest_to_neighbours_A": {"Rh": [1.92, 1.92, 1.94, 1.94]}, "guest_Voronoi_volume_A3": 10.3, "largest_move_of_the_host_A": 0.49, "guest_Bader_charge_e": -0.88, "segregation_energy_eV": -0.44}}, {"form": "interstitial, 2.5 Å from the plane", "such_places_per_nm2": 3.0, "r²SCAN": {"nearest_site_of_the_clean_cell_A": 1.59, "guest_to_neighbours_A": {"Rh": [1.9, 1.91, 1.92, 1.92]}, "guest_Voronoi_volume_A3": 10.3, "largest_move_of_the_host_A": 0.33, "guest_Bader_charge_e": -0.88, "segregation_energy_eV": -0.39}}, {"form": "interstitial, 2.5 Å from the plane", "such_places_per_nm2": 3.0, "r²SCAN": {"nearest_site_of_the_clean_cell_A": 1.58, "guest_to_neighbours_A": {"Rh": [1.9, 1.91, 1.92, 1.92]}, "guest_Voronoi_volume_A3": 10.2, "largest_move_of_the_host_A": 0.36, "guest_Bader_charge_e": -0.88, "segregation_energy_eV": -0.35}}, {"form": "interstitial, 2.5 Å from the plane", "such_places_per_nm2": 3.0, "r²SCAN": {"nearest_site_of_the_clean_cell_A": 1.57, "guest_to_neighbours_A": {"Rh": [1.9, 1.91, 1.91, 1.92]}, "guest_Voronoi_volume_A3": 10.2, "largest_move_of_the_host_A": 0.36, "guest_Bader_charge_e": -0.88, "segregation_energy_eV": -0.29}}, {"form": "interstitial, 1.4 Å from the plane", "such_places_per_nm2": 3.0, "r²SCAN": {"nearest_site_of_the_clean_cell_A": 1.65, "guest_to_neighbours_A": {"Rh": [1.91, 1.92, 1.94, 1.95]}, "guest_Voronoi_volume_A3": 10.1, "largest_move_of_the_host_A": 0.27, "guest_Bader_charge_e": -0.87, "segregation_energy_eV": -0.27}}, {"form": "interstitial, 1.5 Å from the plane", "such_places_per_nm2": 3.0, "r²SCAN": {"nearest_site_of_the_clean_cell_A": 1.52, "guest_to_neighbours_A": {"Rh": [1.91, 1.94, 1.94, 1.95], "N": [2.53]}, "guest_Voronoi_volume_A3": 10.2, "largest_move_of_the_host_A": 0.58, "guest_Bader_charge_e": -0.89, "segregation_energy_eV": -0.24}}, {"form": "interstitial, 3.6 Å from the plane", "such_places_per_nm2": 1.0, "r²SCAN": {"nearest_site_of_the_clean_cell_A": 1.65, "guest_to_neighbours_A": {"Rh": [1.91, 1.91, 1.91, 1.91]}, "guest_Voronoi_volume_A3": 10.2, "largest_move_of_the_host_A": 0.26, "guest_Bader_charge_e": -0.87, "segregation_energy_eV": -0.16}}, {"form": "interstitial, 2.6 Å from the plane", "such_places_per_nm2": 1.0, "r²SCAN": {"nearest_site_of_the_clean_cell_A": 1.62, "guest_to_neighbours_A": {"Rh": [1.9, 1.9, 1.9, 1.92]}, "guest_Voronoi_volume_A3": 10.1, "largest_move_of_the_host_A": 0.3, "guest_Bader_charge_e": -0.88, "segregation_energy_eV": -0.13}}, {"form": "interstitial, 1.4 Å from the plane", "such_places_per_nm2": 3.0, "r²SCAN": {"nearest_site_of_the_clean_cell_A": 1.49, "guest_to_neighbours_A": {"Rh": [1.9, 1.92, 1.93, 1.97], "N": [2.61, 3.1]}, "guest_Voronoi_volume_A3": 10.2, "largest_move_of_the_host_A": 0.43, "guest_Bader_charge_e": -0.88, "segregation_energy_eV": -0.08}}, {"form": "interstitial, 1.3 Å from the plane", "such_places_per_nm2": 1.0, "r²SCAN": {"nearest_site_of_the_clean_cell_A": 1.55, "guest_to_neighbours_A": {"Rh": [1.92, 1.94, 1.95, 1.96]}, "guest_Voronoi_volume_A3": 10.4, "largest_move_of_the_host_A": 0.44, "guest_Bader_charge_e": -0.87, "segregation_energy_eV": 0.04}}, {"form": "in place of Rh, 2.8 Å from the plane (the roomiest site)", "such_places_per_nm2": 3.0, "r²SCAN": {"site_without_the_guest": {"neighbours": "12 Rh at a mean 2.69 Å", "Voronoi_volume_A3": 13.8}, "guest_off_that_site_A": 1.09, "guest_to_neighbours_A": {"Rh": [1.94, 1.98, 1.98]}, "guest_Voronoi_volume_A3": 13.0, "largest_move_of_the_host_A": 0.11, "guest_Bader_charge_e": -0.83, "segregation_energy_eV": 0.09}}, {"form": "interstitial, 1.6 Å from the plane", "such_places_per_nm2": 3.0, "r²SCAN": {"nearest_site_of_the_clean_cell_A": 1.08, "guest_to_neighbours_A": {"Rh": [1.96, 2.09, 2.1, 2.12, 2.12]}, "guest_Voronoi_volume_A3": 10.0, "largest_move_of_the_host_A": 0.92, "guest_Bader_charge_e": -0.92, "segregation_energy_eV": 0.14}}], "lowest_form": {"segregation_energy_eV": {"r²SCAN": -1.37, "PBEsol": -1.47, "RPBE": -1.5}, "agreement": "The methods agree on the sign. In r²SCAN, PBEsol and RPBE the interface binds the guest. They span 0.13 eV, or 9% of the largest."}, "cohesion": {"method": "The cell is parted between its two materials by 13 Å of vacuum, with a dipole correction, and relaxed. The change in the work of separation is the guest's energy on the faces less that in its lowest form at the interface (Rice and Wang's measure), so a positive one strengthens it and a negative one embrittles it. This is ideal brittle parting, with no plasticity, and it matters only as far as the guest gathers there. r²SCAN relaxed 7 forms on the faces, all but one from the potential. The two materials stay joined at the cell's second interface.", "lab_check": "This sort missed its lab check, of the sign of a guest's effect on adhesion. With the guest in the lowest form that counted on either face, r²SCAN (in some cases r²SCAN+rVV10) had the right sign in 12 of 13 cases where it lowers a measured adhesion, and in 6 of 11 where it raises one (3 of 11 before we found values on oxides' faces unsound, and stopped counting them). With the guest kept on the wire's face those were 9 of 13 and 9 of 11. Most of the measurements are loose, and a bare face can be far more reactive than a real one.", "doubts": ["Some of these results are doubtful; see the notes after them."], "with_the_guest_on_the_face_of_the_wire": {"form": "added, 1.3 Å beyond the outermost plane of the face of Rh", "r²SCAN": {"guest_to_neighbours_A": {"Rh": [1.98, 1.98, 1.98]}, "largest_move_of_the_host_A": 0.1, "guest_Bader_charge_e": -0.79, "change_in_work_function_eV": 0.14, "segregation_energy_eV": -3.24}, "change_in_work_of_separation_eV_per_guest": {"r²SCAN": -1.87, "PBEsol": -2.11, "RPBE": -1.76}, "at_this_coverage": {"r²SCAN": {"J_m2": -0.3, "percent_of_the_clean_work": -11.6}}, "agreement": "The methods agree on the sign. In r²SCAN, PBEsol and RPBE it lowers the work of this parting, which isn't the easiest. They span 0.35 eV, or 17% of the largest."}, "with_the_guest_on_the_face_of_the_other_material": {"form": "added, on an atom of Ta that has come out through the N layer of the face of TaN", "r²SCAN": {"guest_to_neighbours_A": {"Ta": [1.72]}, "largest_move_of_the_host_A": 0.13, "guest_Bader_charge_e": -0.94, "change_in_work_function_eV": 2.02, "segregation_energy_eV": -4.59}, "change_in_work_of_separation_eV_per_guest": {"r²SCAN": -3.22, "PBEsol": -3.22, "RPBE": -3.41}, "at_this_coverage": {"r²SCAN": {"J_m2": -0.52, "percent_of_the_clean_work": -20.1}}, "agreement": "The methods agree on the sign. In r²SCAN, PBEsol and RPBE it lowers the work of separation of the interface. They span 0.19 eV, or 6% of the largest."}, "notes_on_the_results": {"doubts": ["Relaxed again without the guest, the host of the form on the TaN ends in another form, 0.66 eV below the clean parted cell in r²SCAN. The guest's energies there count from that host. If it takes that form only once the guest has gone, they're too high by as much.", "In r²SCAN, on the faces, the cell without the guest is magnetic, which may be an artefact.", "So its faces are metastable, and the value of a guest that disturbs them is unsure by up to about 0.6 eV."]}}, "structure": {"about": "The lowest form at the interface, relaxed in r²SCAN, in Å, from the guest outwards. The interface is normal to z.", "cell": [[10.749, 0.0, 0.0], [-5.375, 9.309, 0.0], [-5.375, 3.103, 22.718]], "atoms": "O 0.00 0.00 0.00; Rh -0.03 -1.64 -1.10; Rh -1.39 0.83 -1.13; Rh 1.41 0.78 -1.15; Rh 1.39 2.29 1.01; Rh 1.20 -2.35 1.17; Rh -2.69 0.15 1.04; Rh -1.30 2.40 1.11; Rh 2.77 -0.06 1.03; Rh -1.50 -2.33 1.06; N 0.38 -1.41 2.80; Rh 2.68 -1.60 -1.13; Rh 0.02 3.12 -1.15; Rh -2.75 -1.54 -1.14; N -1.77 0.78 2.77; N 1.17 1.53 2.83; Rh -0.02 1.54 -3.37; Rh 1.33 -0.80 -3.36; Rh -1.35 -0.80 -3.37; Ta -1.31 -0.89 3.94; Rh 1.31 -3.89 -1.15; Ta 1.55 -0.17 3.97; Rh 2.68 3.09 -1.20; Rh 4.03 0.76 -1.20; Rh -2.68 3.13 -1.17; Rh -4.03 0.81 -1.19; Rh -1.39 -3.88 -1.19; N -2.56 -2.13 2.80; N 3.22 -0.60 2.86; Ta -0.51 1.98 3.97; Rh 2.67 1.53 -3.37; Rh -2.69 1.53 -3.37; Rh 0.00 -3.12 -3.35; N -0.92 3.64 2.76; Rh -0.01 4.65 1.04; Rh 4.04 -2.34 1.05; Rh -4.09 -2.25 1.11; Rh -4.04 2.43 0.96; N 2.40 -3.50 2.79; Ta 0.76 -3.03 4.01; Rh -1.35 3.86 -3.35; Rh 4.01 -0.80 -3.36; Rh 1.33 3.87 -3.36; Rh 2.68 -3.13 -3.34; Rh -4.04 -0.81 -3.35; Rh -2.69 -3.12 -3.36; Ta -3.37 1.24 4.00; Ta 2.38 2.71 4.00; Rh -5.33 0.07 1.01; N -4.67 0.07 2.88; Rh 0.00 -0.03 -5.55; Rh -2.75 4.72 1.06; N -3.84 2.89 2.88; N 2.03 4.38 2.87; N 0.33 -1.34 5.48; Rh 5.35 -1.55 -1.15; Rh 4.02 -3.89 -1.17; N -1.74 0.79 5.47; N 1.14 1.52 5.48; Ta 3.64 -2.31 3.99; Ta -2.13 -3.74 4.02; Ta -4.21 -1.61 4.00; Rh -1.35 2.30 -5.55; Rh 1.35 2.29 -5.56; Rh -2.70 -0.03 -5.54; Rh -1.34 -2.37 -5.54; Rh 2.69 -0.04 -5.56; Rh 1.35 -2.36 -5.55; Ta -2.56 4.12 3.98; Ta 0.33 4.86 3.98; Rh -5.39 3.11 -1.21; N -2.56 -2.07 5.48; N 3.22 -0.64 5.49; Rh -4.03 3.85 -3.37; Rh -5.39 1.53 -3.39; N 5.31 -2.78 2.76; N -0.92 3.67 5.47; N 2.41 -3.49 5.48; Rh 5.36 -3.12 -3.35; Ta 1.56 -0.15 6.88; Ta -1.33 -0.87 6.89; Rh -6.72 2.32 0.94; Ta -0.51 2.00 6.88; N -4.63 0.06 5.50; Rh 4.03 2.30 -5.58; Rh -4.04 2.30 -5.58; Rh -5.48 4.67 0.98; Rh 4.03 -2.37 -5.57; Rh 0.00 -4.69 -5.57; N -3.79 2.94 5.49; N 1.97 4.39 5.49; Ta -6.30 0.54 4.02; Ta 0.75 -3.01 6.90; Ta -5.44 3.41 4.03; N -6.70 2.23 2.91; Rh 5.37 -0.04 -5.56; Rh 2.69 -4.68 -5.57; Ta 2.39 2.72 6.89; Ta -3.39 1.27 6.89; Rh 6.69 -3.87 -1.16; Rh -1.36 0.72 -7.73; Rh 0.01 -1.58 -7.73; Rh 1.33 0.75 -7.74; N 5.29 -2.79 5.47; Ta 3.63 -2.30 6.90; N -5.84 5.03 2.89; Ta -4.22 -1.59 6.89; Rh -2.67 -1.62 -7.73; Rh -0.02 3.06 -7.76; Rh 2.69 -1.58 -7.75; N 0.32 -1.32 8.30; Ta 0.32 4.86 6.89; Ta -2.56 4.15 6.89; Rh -6.72 3.87 -3.39; N 1.13 1.54 8.28; N -1.75 0.80 8.30; Rh -2.70 3.04 -7.75; Rh -4.04 0.69 -7.74; Rh -1.31 -3.93 -7.74; Rh 4.02 0.71 -7.77; Rh 2.69 3.07 -7.78; Rh 1.37 -3.91 -7.76; N 3.21 -0.63 8.29; N -2.56 -2.05 8.31; N -6.71 2.23 5.50; Rh 6.71 -2.37 -5.56; Rh 5.37 -4.69 -5.57; N -0.92 3.68 8.31; N 2.40 -3.48 8.32; Ta -6.29 0.56 6.89; Rh -8.13 4.63 0.99; Ta -5.46 3.43 6.90; N -4.64 0.08 8.29; N -5.86 5.10 5.51; Rh 4.04 -3.93 -7.74; Rh 5.38 -1.63 -7.76; N -3.80 2.96 8.29; Ta 1.54 -0.12 9.78; Rh -5.35 3.05 -7.78; Ta -1.33 -0.85 9.82; Rh -1.33 -0.85 -9.87; Ta -0.52 2.02 9.79; Rh -0.09 1.52 -9.92; Rh 1.36 -0.74 -9.92; N 5.29 -2.77 8.32; Ta 0.74 -2.98 9.79; Rh -2.77 1.43 -9.92; Rh 0.10 -3.11 -9.92; Ta -3.40 1.28 9.78; Rh 2.67 1.55 -9.97; Ta 3.62 -2.28 9.81; Rh 2.76 -3.07 -9.93; Ta -4.22 -1.58 9.79; Rh 8.05 -4.69 -5.57; Rh 4.08 -0.84 -10.04; N -6.71 2.24 8.28; Ta -2.56 4.16 9.81; Ta 0.32 4.89 9.81; Rh 6.74 -3.94 -7.75; N 1.16 1.59 10.91; N 0.36 -1.29 11.01; N -1.79 0.84 11.01; N -5.86 5.12 8.29; N 3.18 -0.57 10.91; Rh 5.34 1.42 -9.97; N -2.56 -2.09 11.01; Rh 1.33 -5.47 -10.04; Ta -7.52 5.58 6.89; N -0.91 3.66 11.01; Ta -6.31 0.57 9.77; Ta -5.45 3.45 9.77; Rh 5.45 -3.28 -9.93; N -4.69 0.10 10.91; N -3.83 2.92 10.91; Rh 3.92 -5.50 -9.93; Rh 6.74 -0.95 -9.92; N -5.45 -2.74 11.01; N -3.01 5.84 11.01; N -8.78 4.40 8.29; N -6.71 2.26 10.88; Ta -8.37 2.75 9.77; Rh 8.16 -3.23 -9.92; Rh 6.71 -5.53 -10.04; N -5.84 5.09 10.91; Ta -7.51 5.61 9.78; N -8.72 4.42 10.91; Rh 9.49 -5.51 -9.97"}, "run_times": ["relaxations with the learned potential PET-MAD, which propose the guest's sites, 4 runs (108 to 187 atoms): 69 to 1,443 s each on 16 vCPUs (AMD EPYC, Intel Xeon).", "r²SCAN relaxation, 4 runs (108 to 109 atoms): 141 to 539 s each on 8 vCPUs (AMD EPYC, Intel Xeon).", "r²SCAN single point, with a search for lower electronic states, in the DFT code, 15 runs (108 to 188 atoms): 40 to 326 s each on one H100.", "PBEsol stresses of the perfect crystal, for its lattice, in the DFT code (1 atoms): 6 s on 16 vCPUs (AMD EPYC).", "PBEsol single point, with a search for lower electronic states, in the DFT code, 4 runs (109 to 188 atoms): 24 to 75 s each on one H100.", "PBEsol single point, with a search for lower electronic states, in the DFT code, 3 runs (108 to 187 atoms): 31 to 89 s each on one H200.", "RPBE stresses of the perfect crystal, for its lattice, in the DFT code (1 atoms): 5 s on 16 vCPUs (AMD EPYC).", "RPBE single point, with a search for lower electronic states, in the DFT code, 5 runs (108 to 188 atoms): 22 to 87 s each on one H100.", "r²SCAN relaxation, 2 runs (187 atoms): 355 to 507 s each on 16 vCPUs (AMD EPYC, Intel Xeon).", "r²SCAN relaxation, 42 runs (187 to 188 atoms): 18 to 45 s each on one H100.", "r²SCAN single point, with a search for lower electronic states, in the DFT code, in which at least one calculation stopped for want of memory, 3 runs (187 atoms): 99 to 4,092 s each on 16 vCPUs (AMD EPYC, Intel Xeon).", "r²SCAN single point, with a search for lower electronic states, in the DFT code, 3 runs (187 atoms): 121 to 384 s each on one H200.", "r²SCAN single point, with a search for lower electronic states, in the DFT code, 8 runs (187 to 188 atoms): 2,357 to 3,743 s each on 16 vCPUs (AMD EPYC, Intel Xeon).", "RPBE single point, with a search for lower electronic states, in the DFT code, 2 runs (187 atoms): 70 to 91 s each on one H200.", "r²SCAN relaxation (187 atoms): 21 s on one H200.", "r²SCAN single point, with a search for lower electronic states, in the DFT code (188 atoms): 6,302 s on 32 vCPUs (Intel Xeon).", "PBEsol single point, with a search for lower electronic states, in the DFT code, 2 runs (187 to 188 atoms): 1,205 to 1,441 s each on 32 vCPUs (AMD EPYC, Intel Xeon).", "RPBE single point, with a search for lower electronic states, in the DFT code, 2 runs (187 to 188 atoms): 1,304 to 1,746 s each on 32 vCPUs (AMD EPYC, Intel Xeon)."]}